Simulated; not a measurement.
{"formula": "BaTiO3", "space_group": "Pm-3m", "property": "spin–orbit splittings at the band edges", "method": {"name": "r²SCAN with spin–orbit coupling", "program": "dft", "known_error": "In our tests on 11 semiconductors with no atom heavier than tellurium, r²SCAN's split-off energies were typically 5% under the measured ones (in Carrier and Wei, arXiv:cond-mat/0403409), while its gaps are usually too narrow, and its spin splittings have had only one test against measurement (Sakano et al., arXiv:1205.3005)."}, "notes": ["The bands, and so the gap, were made self-consistent with spin–orbit coupling, with no atom moved.", "The crystal has an inversion, which with time reversal keeps every level twofold, so no band's spins are split.", "The remaining notes are on the crystal's structure and ground state.", "A measured crystal that otherwise matches it is reported with a distortion to a lower symmetry, which the calculated one lacks.", "The crystal lies 9 meV per atom above another structure of this formula, a measured one (COD 9016624) in space group R3m.", "A real form can lie above another if it is made at high pressure or temperature. DFT can also misrank two forms, as r²SCAN puts rutile above anatase, and hcp Co above bcc.", "The gap in r²SCAN is typically 20 to 30% too narrow, by our tests."], "values": {"r²SCAN_gap_without_the_coupling_eV": 2.17, "r²SCAN_gap_with_the_coupling_eV": 2.16, "valence_top_at": "R", "conduction_bottom_at": "Γ", "valence_split_off_energy_eV": 0.018, "valence_spin_splitting_meV": 0, "valence_spin_splitting_coefficient_α_eV_Å": 0, "conduction_split_off_energy_eV": 0.032, "conduction_spin_splitting_meV": 0, "conduction_spin_splitting_coefficient_α_eV_Å": 0}, "measured": ["The measured band gap is 3.2 eV, at an unstated temperature, on a bulk sample, for the crystal whose published structure has space group P4mm (quoted by Rault et al., arXiv:1302.4603, 2013).", "A measured gap includes the effects of vibrations and of spin–orbit coupling, which usually narrow it, and an optical one is lower again by the exciton's binding. Where the gap is indirect, a value that isn't said to be direct or indirect may be the lowest direct gap.", "Measured: band gap 3.41 eV (thermal gap from high-temperature equilibrium conductivity (above 600 C), conductivity minimum vs PO2)."], "structure": {"cell": {"a": 3.994}, "sites": [["Ba", "1a", 0, 0, 0], ["Ti", "1b", 0.5, 0.5, 0.5], ["O", "3c", 0, 0.5, 0.5]], "relaxed_in": "r²SCAN", "starting_structure": "a calculated one from the Materials Project"}, "ground_state": {"method": "r²SCAN", "program": "dft", "energy_above_hull_meV_per_atom": 9, "magnetic_order": "none"}, "notes_on_the_results": {"notes": ["Without the coupling, the valence edge at R is a threefold level. With it, the edge there is fourfold, counting spins, and a twofold level lies 18 meV lower, which is the split-off energy.", "Without the coupling, the conduction edge at Γ is a threefold level. With it, the edge there is fourfold, counting spins, and a twofold level lies 32 meV higher, which is the split-off energy."]}, "run_times": {"this_property": ["r²SCAN+SOC single point with band energies (5 atoms, 128 k-points, with a search for the band edges): 26 s on 4 vCPUs (Intel Xeon)."]}}